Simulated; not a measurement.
{"formula": "C7H4N2O2Se", "space_group": "P2_1", "property": "relaxed structure and formation energy", "method": {"name": "r²SCAN+rVV10", "program": "dft", "known_error": "On molecular and organic crystals with hydrogen in our tests, none with a Hubbard U, it put 14 formation energies 0.1 eV per atom below their measured enthalpies, and made volumes 5% too small, on average. Its competing phases and elements may have used any of our builds. Put on one zero, their energies agreed within 0.13 meV per atom in nine of ten, but about one magnetic run in fifty ended in another state."}, "notes": ["The hull is built from a list of measured and predicted phases of these elements, in the same method. Most of those were relaxed by a learned potential and then loosely by DFT, which in a few left the potential's cell as it was.", "The formation energy leaves out zero-point energy, which matters with so much hydrogen.", "The cohesive energy is relative to free atoms, and not to free molecules.", "An organic compound can lie far above the hull and still keep, since its bonds change only over high barriers.", "The groups are judged by their atoms' distances, and leave out bonds to metals.", "A label such as C1 counts that element's sites, in the structure's order.", "The formation energy is relative to graphite, H₂ molecules, O₂ molecules, N₂ molecules and trigonal Se.", "Our list of phases has no other structure of this formula, so none was compared.", "In a crystal of molecules, the gap in r²SCAN+rVV10 was typically 35 to 45% narrower than by G₀W₀ in our tests."], "values": {"formation_energy_eV_per_atom": 0.083, "energy_above_hull_meV_per_atom": 513, "cohesive_energy_eV_per_atom": 5.0, "band_gap_eV": 2.24, "gap_is_direct": true, "least_direct_gap_eV": 2.24, "density_g_per_cm3": 2.04, "volume_Å3_per_atom": 11.55, "magnetic_order": "none", "covalent_groups_of_non_metals_per_formula_unit": {"C7H4N2O2Se": 1}, "dimensions_of_bonding": 0, "is_polar": true, "nearest_neighbours_Å": {"C–H": 1.08, "C–N": 1.16, "O–N": 1.23, "C–C": 1.38, "C–Se": 1.83}, "neighbours": {"C1, C4, C5 and C7": "1 H at 1.08 Å and 2 C at 1.38 to 1.40 Å (C–C–C 119°)", "C2": "1 N at 1.16 Å and 1 Se at 1.83 Å (N–C–Se 179°)", "C3": "2 C at 1.39 and 1.40 Å (122° apart) and 1 Se at 1.92 Å", "C6": "2 C at 1.39 Å and 1 N at 1.45 Å", "H1, H2, H3 and H4": "1 C at 1.08 Å", "O1 and O2": "1 N at 1.23 Å", "N1": "1 C at 1.16 Å", "N2": "2 O at 1.23 Å (123° apart) and 1 C at 1.45 Å", "Se": "2 C at 1.83 and 1.92 Å (96° apart)"}, "lowest_mixture_of_other_formulas": [{"formula": "C", "share_of_atoms": 0.391}, {"formula": "NH4HCO3", "space_group": "Pccn", "share_of_atoms": 0.312, "formation_energy_eV_per_atom": -0.965, "structure_is_from": "the Materials Project"}, {"formula": "NH4CH2O2N", "space_group": "Ibam", "share_of_atoms": 0.172, "formation_energy_eV_per_atom": -0.731, "structure_is_from": "the Materials Project"}, {"formula": "N2", "space_group": "P4_2/mnm", "share_of_atoms": 0.062, "formation_energy_eV_per_atom": -0.047, "structure_is_from": "the Materials Project"}, {"formula": "Se", "share_of_atoms": 0.062}], "energy_above_that_mixture_meV_per_atom": 513}, "measured": ["Measured at an unlisted temperature: a = 3.995 Å, b = 6.982 Å, c = 14.354 Å and β = 91.94° (Wang et al., Physical chemistry chemical physics : PCCP, 2018; COD 7230042). The relaxed volume is 7.6% smaller. In the measured cell, the relaxed fractional coordinates put every atom but H within 0.20 Å of its measured place, and every H within 0.26 Å. A measured place of H is often rough, above all where it was found with X-rays, which hardly see H and put it too near the atom that it is bonded to. One C atom's nearest N in the measured crystal lies at 1.13 Å, and in the relaxed one those two lie 1.16 Å apart. Either the calculation or the measurement may be at fault, since published coordinates are often much less sure than the cell.", "Measured: volume 12.51 Å³/atom (273 K, diffraction)."], "structure": {"cell": {"a": 3.864, "b": 6.894, "c": 13.885, "beta": 88.3}, "sites": [["C", "2a", 0.0633, 0, 0.1723], ["C", "2a", 0.1218, 0.8311, 0.4553], ["C", "2a", 0.1413, 0.9883, 0.2697], ["C", "2a", 0.1588, 0.1644, 0.1209], ["C", "2a", 0.3171, 0.1364, 0.3157], ["C", "2a", 0.3345, 0.3113, 0.1675], ["C", "2a", 0.4169, 0.2992, 0.2639], ["H", "2a", 0.0751, 0.3851, 0.8633], ["H", "2a", 0.1006, 0.1781, 0.0456], ["H", "2a", 0.3785, 0.1279, 0.3911], ["H", "2a", 0.4437, 0.914, 0.7013], ["O", "2a", 0.3305, 0.5022, 0.0315], ["O", "2a", 0.3719, 0.1013, 0.8483], ["N", "2a", 0.2059, 0.8813, 0.5308], ["N", "2a", 0.4372, 0.4825, 0.1132], ["Se", "2a", 0.0131, 0.2572, 0.6643]], "relaxed_in": "r²SCAN+rVV10", "before_relaxation": {"source": "a measured one from the Crystallography Open Database", "space_group": "P2_1", "cell": {"a": 3.995, "b": 6.982, "c": 14.354, "beta": 91.94}, "sites": [["C", "2a", 0.0698, 0, 0.1771], ["C", "2a", 0.1249, 0.8526, 0.4553], ["C", "2a", 0.1409, 0.995, 0.2724], ["C", "2a", 0.1636, 0.156, 0.1252], ["C", "2a", 0.311, 0.1453, 0.3168], ["C", "2a", 0.3329, 0.303, 0.1689], ["C", "2a", 0.4083, 0.3007, 0.2644], ["H", "2a", 0.0413, 0.3979, 0.8518], ["H", "2a", 0.1128, 0.1613, 0.0615], ["H", "2a", 0.3584, 0.1413, 0.3806], ["H", "2a", 0.4773, 0.9025, 0.7074], ["O", "2a", 0.3395, 0.4753, 0.0331], ["O", "2a", 0.3844, 0.0877, 0.8484], ["N", "2a", 0.2009, 0.902, 0.528], ["N", "2a", 0.4373, 0.4673, 0.1147], ["Se", "2a", 0.004, 0.2718, 0.6624]]}}, "notes_on_the_results": {"notes": ["DFT reaches this structure both by itself and after a learned potential has taken the relaxation's first steps. No distortion of lower symmetry was looked for, except any that an order of spins or orbitals brings, so the crystal may be unstable against one.", "Its volume ends 8% smaller than in the measured structure from which it began. The calculation leaves out thermal and zero-point expansion.", "The strongest bonds, judged by their lengths, form separate C₇H₄O₂N₂Se groups, and the shortest contact between those is H–O at 2.27 Å. Between atoms other than H it is C–O at 3.06 Å.", "No moments survive from a start with parallel spins.", "The band gap is direct, at Γ."]}, "run_times": {"relaxation_and_ground_state": ["The learned potential PET-MAD, first guess at the structure, which DFT may not use (32 atoms): 25 s on 4 vCPUs (AMD EPYC).", "r²SCAN+rVV10 single point, 2 runs (32 atoms, 24 k-points, spin-polarised): 11 to 12 s each on 16 vCPUs (AMD EPYC).", "r²SCAN+rVV10 relaxation, 5 runs (32 atoms): from 10 s (24 k-points, 2 steps) to 26 s (24 k-points, 13 steps) on 16 vCPUs (AMD EPYC), summing to 86 s.", "r²SCAN+rVV10 single point with band energies, 2 runs (32 atoms, 24 k-points): 8 s (bands at 13 k-points) and 30 s (bands at 84 k-points) on 16 vCPUs (AMD EPYC).", "Together these used 41 vCPU-minutes."]}}